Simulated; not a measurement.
{"formula": "Li2MgGeO4", "space_group": "Pmn2_1", "property": "lattice thermal conductivity", "of": {"temperature_K": 300}, "method": {"name": "the phonons' Boltzmann equation with three-phonon, four-phonon and isotope scattering, and wave-like tunnelling between branches, on forces from r²SCAN", "program": "The DFT code, phono3py 4.13 and FourPhonon 1.3, with our own scripts for the force constants", "known_error": "In our test of r²SCAN near 300 K on 44 crystals that are bonded in three dimensions, it lay typically 13% above single crystals' measured values and 50% above polycrystals', and one in ten was off by a factor of 2."}, "notes": ["The conductivity is a mean over directions, for the perfect lattice as it is at 0 K, whether or not that survives to this temperature.", "The force constants were fitted to the forces in 86 randomly displaced supercells, with Born charges found by perturbation theory with r²SCAN.", "The strongest bonds set the cubic forces' share, which says little of a loosely held atom.", "The carriers' medians are weighted by the heat that each mode carries, and that of the free path needn't be the product of the other two. These medians follow whichever modes still carry the heat, so more scattering can raise them.", "The carriers' speed along a direction is only its part that way, and the figures that name no direction are of the mean.", "Branches are counted from the lowest at each wavevector.", "The phonons' mesh has 441 wavevectors, and a listed mode's share of the heat is that of all its equivalent wavevectors together. The modes nearest Γ also stand for the longer waves that the mesh misses, so their shares, and those of the lowest frequencies, depend on the mesh.", "Tunnelling between branches is in the conductivity, and is left out of the shares of the heat and of the medians.", "The grains' walls are taken to scatter every phonon. The values by axis within one grain include tunnelling.", "The crystal is taken as perfectly ordered, and any mixing of its elements on one kind of site, as in a solid solution, would usually lower the conductivity, and greatly if their masses differ widely.", "An element's sites are numbered in the order in which the structure lists them.", "Wavevectors q are in the reciprocal axes of the conventional cell.", "The remaining notes are on the crystal's structure and ground state.", "The gap in r²SCAN is typically 20 to 30% too narrow, by our tests."], "values": {"conductivity_W_per_m_K": 19, "conductivity_by_axis_W_per_m_K": {"a": 25, "b": 12, "c": 20}, "isotopically_pure_conductivity_W_per_m_K": 20, "conductivity_in_100_nm_grains_W_per_m_K": 11, "conductivity_by_axis_within_one_100_nm_grain_W_per_m_K": {"a": 15, "b": 6.4, "c": 13}, "frequency_below_which_heat_is_carried_in_100_nm_grains_cm-1": {"50%": 116, "90%": 311}, "percent_of_heat_by_the_lowest_three_branches_in_100_nm_grains": 57, "lattice_thermal_diffusivity_mm2_per_s": 6.9, "isochoric_heat_capacity_MJ_per_m3_K": 2.72, "heat_carriers": {"median_free_path_nm": 53, "median_speed_km_per_s": 3.4, "median_lifetime_ps": 15, "percent_of_heat_capacity_that_carries_half_the_heat": 1.9}, "heat_carriers_along_the_best_direction": {"median_speed_km_per_s": 2.9, "median_lifetime_ps": 14, "percent_of_heat_capacity_that_carries_half_the_heat": 1.3}, "heat_carriers_along_the_worst_direction": {"median_speed_km_per_s": 2.5, "median_lifetime_ps": 21, "percent_of_heat_capacity_that_carries_half_the_heat": 0.48}, "frequency_below_which_heat_is_carried_cm-1": {"50%": 89, "90%": 260}, "percent_of_heat_by_frequency_cm-1": {"0 to 50": 18, "50 to 100": 38, "100 to 150": 22, "150 to 200": 7, "200 to 250": 4, "250 to 300": 4, "300 to 350": 3, "over 350": 4}, "percent_of_heat_by_branch": {"1": 25, "2": 26, "3": 19, "4": 4, "5": 4, "6": 3, "7 to 48": 17}, "modes_that_carry_the_most_heat": [{"branch": 3, "at": "q = (1/7, 0, 0)", "equivalent_wavevectors": 2, "frequency_cm-1": 58, "speed_km_per_s": 7.4, "lifetime_ps": 49, "percent_of_heat": 2.8}, {"branch": 1, "at": "q = (0, 0, 1/9)", "equivalent_wavevectors": 2, "frequency_cm-1": 25, "speed_km_per_s": 3.4, "lifetime_ps": 200, "percent_of_heat": 2.4}, {"branch": 3, "at": "q = (1/7, 1/7, 1/9)", "equivalent_wavevectors": 8, "frequency_cm-1": 89, "speed_km_per_s": 6.2, "lifetime_ps": 16, "percent_of_heat": 2.1}, {"branch": 3, "at": "q = (1/7, 0, 1/9)", "equivalent_wavevectors": 4, "frequency_cm-1": 73, "speed_km_per_s": 6.9, "lifetime_ps": 22, "percent_of_heat": 1.9}, {"branch": 2, "at": "q = (1/7, 1/7, 1/9)", "equivalent_wavevectors": 8, "frequency_cm-1": 52, "speed_km_per_s": 3.8, "lifetime_ps": 36, "percent_of_heat": 1.8}, {"branch": 3, "at": "q = (1/7, 1/7, 0)", "equivalent_wavevectors": 4, "frequency_cm-1": 77, "speed_km_per_s": 6.5, "lifetime_ps": 21, "percent_of_heat": 1.7}, {"branch": 2, "at": "q = (0, 0, 1/9)", "equivalent_wavevectors": 2, "frequency_cm-1": 28, "speed_km_per_s": 3.7, "lifetime_ps": 120, "percent_of_heat": 1.7}, {"branch": 1, "at": "q = (1/7, 0, 1/9)", "equivalent_wavevectors": 4, "frequency_cm-1": 38, "speed_km_per_s": 3.7, "lifetime_ps": 63, "percent_of_heat": 1.6}], "heat_capacity_weighted_anharmonic_linewidth_percent_of_frequency": 0.84, "cubic_forces_at_classical_thermal_displacements_percent_of_harmonic": 18, "four_phonon_percent_of_heat_carrying_phonons_scattering": 4, "tunnelling_percent_of_conductivity": 2}, "structure": {"cell": {"a": 6.305, "b": 5.464, "c": 4.982}, "sites": [["Li", "4b", 0.2491, 0.1672, 0], ["Mg", "2a", 0, 0.332, 0.4996], ["Ge", "2a", 0, 0.6736, 0.0073], ["O", "2a", 0, 0.3666, 0.8953], ["O", "2a", 0, 0.6695, 0.3609], ["O", "4b", 0.2307, 0.8238, 0.8951]], "relaxed_in": "r²SCAN", "starting_structure": "a calculated one from the Materials Project"}, "ground_state": {"method": "r²SCAN", "program": "dft", "energy_above_hull_meV_per_atom": 0, "magnetic_order": "none"}, "notes_on_the_results": {"notes": ["The conductivity would be 4% higher without four-phonon scattering, and 2% lower in the relaxation-time approximation.", "Our own correction for the longest sound waves, which phono3py's mesh samples poorly, gives 12% of the conductivity.", "By the fitted force constants, the lowest optical mode at Γ is 125 cm⁻¹, moving the atoms mostly along a, with 53% of its kinetic energy on Ge, 25% on O (25% on O3) and 21% on Mg; and the lowest mode of the waves that double the cell, at q = (0, 1/2, 0), is 82 cm⁻¹, moving the atoms mostly along a, with 46% of its kinetic energy on Ge, 34% on O (20% on O3) and 16% on Mg. A mode can be low because its atoms are heavy, so these shares needn't show which atom is held most loosely.", "A separate calculation of its harmonic spectrum, by frozen waves, found no imaginary mode at its own wavevectors."]}, "run_times": {"this_property": ["Drawing of randomly displaced supercells: 2 s on 4 vCPUs (Intel Xeon).", "r²SCAN single point, 90 runs: from 7 s (64 atoms, 6 k-points) to 2.0 min (80 atoms, 2×2×2 k-mesh) on 4 vCPUs, summing to 29 min.", "r²SCAN DFPT permittivity and Born charges with their ground state (16 atoms, 54 k-points, further k-points of its own for the field's response): 47 s on 4 vCPUs (Intel Xeon Platinum 8124M).", "phono3py and FourPhonon, phonon Boltzmann transport with three-phonon scattering and randomly sampled four-phonon processes, after a fit of force constants to given forces (16 atoms, 441 three-phonon q-points): 3.2 min on 16 vCPUs (Intel Xeon).", "Together these used 2.8 vCPU-hours."]}}